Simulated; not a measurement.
{"formula": "Sn7GeO16", "space_group": "Immm", "property": "electric field gradients and quadrupole couplings", "method": {"name": "r²SCAN", "program": "dft", "known_error": "In our tests on 74 crystals, 83 quadrupole couplings of various elements lay typically 10% from the measured ones, and within 25% four times in five, though small ones can be far off."}, "notes": ["The gradients are for atoms at rest. Vzz is the tensor's principal value of largest size. A coupling is the size of eQVzz/h, for the isotope's tabulated quadrupole moment Q (Stone, IAEA, INDC(NDS)-0833, 2021). A site's number counts its element's sites in the structure's order.", "Spin–orbit coupling is left out, which can move the gradients at and beside Sn. In our tests it moved some heavy elements' by next to nothing, and Bi's in Bi₂Se₃ by over half.", "The remaining notes are on the crystal's structure and ground state.", "The gap of an oxide of Zn, Cd, In or tetravalent Sn in r²SCAN is often half the real one."], "caution": "Some of these results are doubtful; see the notes after them.", "structure": {"cell": {"a": 6.671, "b": 6.682, "c": 12.634}, "sites": [["Sn", "2a", 0, 0, 0], ["Sn", "4i", 0, 0, 0.2544], ["Sn", "4j", 0.5, 0, 0.1233], ["Sn", "4j", 0.5, 0, 0.3765], ["Ge", "2c", 0.5, 0.5, 0], ["O", "4e", 0.3035, 0, 0], ["O", "4f", 0.2051, 0.5, 0], ["O", "8l", 0, 0.1872, 0.3849], ["O", "8l", 0, 0.1944, 0.1268], ["O", "8m", 0.3064, 0, 0.2491]], "relaxed_in": "r²SCAN", "starting_structure": "an ordered model of a disordered alloy, made by putting other elements into a structure from the Materials Project or the Crystallography Open Database and relaxing it with the learned potential PET-OMat"}, "values": {"sites": {"Sn1": {"Vzz_1e21_V_per_m2": 6.84, "asymmetry": 0.09}, "Sn2": {"Vzz_1e21_V_per_m2": 7.45, "asymmetry": 0.46}, "Sn3": {"Vzz_1e21_V_per_m2": -6.86, "asymmetry": 0.27}, "Sn4": {"Vzz_1e21_V_per_m2": 5.24, "asymmetry": 0.04}, "Ge": {"Vzz_1e21_V_per_m2": -3.5, "asymmetry": 0.97, "isotope": "73Ge", "quadrupole_coupling_size_MHz": 16.6, "highest_NQR_line_MHz": 2.54}, "O1": {"Vzz_1e21_V_per_m2": -10.8, "asymmetry": 0.15, "Vzz_axis": "along b", "isotope": "17O", "quadrupole_coupling_size_MHz": 6.69, "highest_NQR_line_MHz": 2.0}, "O2": {"Vzz_1e21_V_per_m2": -11.7, "asymmetry": 0.44, "Vzz_axis": "along b", "isotope": "17O", "quadrupole_coupling_size_MHz": 7.23, "highest_NQR_line_MHz": 2.1}, "O3": {"Vzz_1e21_V_per_m2": -11.4, "asymmetry": 0.37, "Vzz_axis": "along a", "isotope": "17O", "quadrupole_coupling_size_MHz": 7.07, "highest_NQR_line_MHz": 2.07}, "O4": {"Vzz_1e21_V_per_m2": -10.6, "asymmetry": 0.1, "Vzz_axis": "along a", "isotope": "17O", "quadrupole_coupling_size_MHz": 6.53, "highest_NQR_line_MHz": 1.96}, "O5": {"Vzz_1e21_V_per_m2": -9.98, "asymmetry": 0.23, "Vzz_axis": "along b", "isotope": "17O", "quadrupole_coupling_size_MHz": 6.18, "highest_NQR_line_MHz": 1.83}}}, "ground_state": {"method": "r²SCAN", "program": "dft", "energy_above_hull_meV_per_atom": 20, "magnetic_order": "none"}, "notes_on_the_results": {"notes": ["By Löwdin's projections, O1's p orbital along the axis of Vzz holds 1.88 electrons, and the two across it 1.61 each on average; O2's p orbital along the axis of Vzz holds 1.88 electrons, and the two across it 1.59 each on average; O3's p orbital along the axis of Vzz holds 1.88 electrons, and the two across it 1.59 each on average. These counts move charge from anions to cations, so they compare only between sites with like neighbours, and to about 0.03 electron. In our tests such counts followed large changes of a gradient, but not always those of about 10%.", "Where the asymmetry is near 1, Vzz's sign and axis say little."]}, "run_times": {"this_property": ["r²SCAN single point with electric field gradients (24 atoms, 128 k-points): 20 s on 4 vCPUs (AMD EPYC).", "r²SCAN single point (24 atoms, 128 k-points): 43 s on 4 vCPUs (Intel Xeon).", "Together these used 4.2 vCPU-minutes."]}}